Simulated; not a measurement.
{"formula": "V3MoO6", "space_group": "R3", "property": "electronic permittivity and Born charges", "method": {"name": "HSE06 perturbation theory, with the ions held, on the structure from r²SCAN+U (U = 1 eV on V and 2.7 eV on Mo), in its magnetic order", "program": "our DFT code", "known_error": "In our tests of HSE06 on 15 magnetic insulators, beside four in which it gave no value or didn't finish, the electronic permittivity was typically 6% from the measured one, and no crystal's mean error was much over 10%, except in two compounds of Eu, whose values were 20 and 51% too high, but no tested crystal had a moment on a 4d or 5d metal."}, "notes": ["The indices and the reflectance, at normal incidence, hold well below the gap and above the vibrations, and the polarisability is by Clausius and Mossotti's relation. A single permittivity is a mean over directions, and the single index and the reflectance follow from the mean electronic permittivity. The principal indices are listed lowest first, and the birefringence is their spread.", "Tensors have x along a and y in the plane of a and b, and a Born tensor is that of the atom at its site's listed position, with a row for each direction of the field. An element's sites are numbered in the structure's order.", "The structure's stability wasn't tested in HSE06.", "The remaining notes are on the crystal's structure and ground state.", "The gap in r²SCAN+U may be too narrow, but a U on Mo or W can also open a gap in a crystal that is really a metal.", "r²SCAN+U can choose the wrong magnetic order, or give one to a crystal that really has none.", "In r²SCAN+U, our DFT code puts Mo₂O₃, of which our lists have no measured sample, 0.2 eV per Mo below a mixture of Mo and MoO₂, while VASP, whose U acts on differently defined d orbitals, puts it 0.1 above. So the energy of a reaction in which trivalent Mo changes its valence is unsure by a few tenths of an eV per Mo, which can bear on the energy above the hull."], "caution": "Some of these results are doubtful; see the notes after them.", "structure": {"cell": {"a": 5.098, "c": 14.123}, "sites": [["V", "3a", 0, 0, 0], ["V", "3a", 0, 0, 0.1992], ["V", "3a", 0, 0, 0.5005], ["Mo", "3a", 0, 0, 0.6973], ["O", "9b", 0.0048, 0.687, 0.5975], ["O", "9b", 0.0143, 0.3066, 0.1011]], "relaxed_in": "r²SCAN+U (U = 1 eV on V and 2.7 eV on Mo)", "starting_structure": "a calculated one from the Materials Project"}, "values": {"electronic_permittivity": 6.54, "refractive_index": 2.56, "principal_refractive_indices": [2.51, 2.51, 2.649], "birefringence": 0.139, "reflectance_below_the_gap": 0.192, "electronic_polarisability_Å3_per_formula_unit": 16.4, "electronic_permittivity_tensor": [[6.3, 0, 0], [0, 6.3, 0], [0, 0, 7.02]], "born_charges_e": [{"site": "V1", "mean": 3.74, "tensor": [[3.9, 0.49, 0], [-0.49, 3.9, 0], [0, 0, 3.43]]}, {"site": "V2", "mean": 3.82, "tensor": [[3.76, -0.18, 0], [0.18, 3.76, 0], [0, 0, 3.96]]}, {"site": "V3", "mean": 4.1, "tensor": [[3.56, 0.02, 0], [-0.02, 3.56, 0], [0, 0, 5.17]]}, {"site": "Mo", "mean": 2.95, "tensor": [[3.42, -0.23, 0], [0.23, 3.42, 0], [0, 0, 2.01]]}, {"site": "O1", "mean": -2.4, "tensor": [[-2.4, 0.18, -0.59], [0.32, -2.63, -0.54], [-0.57, -0.81, -2.17]]}, {"site": "O2", "mean": -2.47, "tensor": [[-2.27, 0.14, -0.79], [0.06, -2.45, -0.35], [-1.17, -0.62, -2.68]]}]}, "ground_state": {"method": "r²SCAN+U", "program": "our DFT code", "energy_above_hull_meV_per_atom": 13, "magnetic_order": "antiferromagnetic"}, "notes_on_the_results": {"notes": ["Where the gap without exact exchange is narrow or closed, as it is here, HSE06's electronic permittivity can be far off."]}, "run_times": {"this_property": ["Our DFT code, HSE06 single point (20 atoms, 49 k-points, spin-polarised): 4.0 min on 16 vCPUs (Intel Xeon).", "Our DFT code, HSE06 DFPT permittivity and Born charges with their ground state (20 atoms, 49 k-points, spin-polarised): 41 min on 16 vCPUs (AMD EPYC).", "Together these used 12 vCPU-hours."]}}